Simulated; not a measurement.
{"formula": "SrScSi4N7", "space_group": "P6_3mc", "property": "vacancy", "of": {"defect": "Sr vacancy", "charge": 0}, "method": {"name": "r²SCAN supercell, relaxed in a fixed cell", "program": "dft", "known_error": "In 25 pure metals the vacancy's energy was 0.3 eV from the measured one on average and up to 1.1 eV off, and five vacancies other than O's in compounds with a gap were 0.2 to 1.1 eV too low; no alloy or metallic compound was checked, and of magnetic compounds only two oxides, whose O vacancies were 0.3 and 0.9 eV too high."}, "notes": ["It is in a supercell of 78 atoms that repeats every 10.2 Å.", "In the compound the chemical potential of Sr is at most its element's, and wherever it is lower, the vacancy costs less by as much.", "Only the neutral defect was calculated, though in a crystal with a gap a charged one may cost less.", "The remaining notes are on the crystal's structure and ground state.", "The gap in r²SCAN is typically 20 to 30% too narrow, by our tests."], "caution": "Some of these results are doubtful; see the notes after them.", "values": {"formation_energy_with_its_atom_put_in_its_element_eV": 7.37, "the_same_with_no_atom_moved_eV": 7.97, "element_as": "fcc Sr (space group Fm-3m, ferromagnetic in r²SCAN, unlike the real metal; the moments lower that metal by about 8 meV per Sr atom)", "change_of_net_moment_muB": 0.0}, "structure": {"cell": {"a": 5.898, "c": 9.603}, "sites": [["Sr", "2b", "1/3", "2/3", 0], ["Sc", "2b", "1/3", "2/3", 0.3727], ["Si", "2a", 0, 0, 0.4463], ["Si", "6c", 0.1737, 0.8263, 0.6826], ["N", "2a", 0, 0, 0.2546], ["N", "6c", 0.1572, 0.8428, 0.5051], ["N", "6c", 0.4921, 0.5079, 0.7393]], "relaxed_in": "r²SCAN", "starting_structure": "a calculated one from the Materials Cloud three-dimensional crystals database, as copied in the data set Massive Atomic Diversity"}, "ground_state": {"method": "r²SCAN", "program": "dft", "energy_above_hull_meV_per_atom": 0, "magnetic_order": "none"}, "notes_on_the_results": {"notes": ["Relaxing moves the nearest atoms: 12 N by 0.08 Å outwards; 12 Si by under 0.01 Å.", "The crystal's gap in r²SCAN is 3.56 eV, and the vacancy leaves 2.0 holes in the valence band or near it. Electrons or holes crowd the band of so small a cell, and an estimate of that, 0.02 eV, has been taken off the energy.", "Many real oxides, nitrides and halides trap a hole on one or two anions beside a cation's vacancy, and a functional without exact exchange tends to spread it. So such a vacancy's empty levels may lie much deeper in the gap, and nothing here shows that it is a shallow acceptor.", "A learned potential (PET-OMat) gave DFT its first guess, and found no other low minimum by pushing the atoms around this vacancy. Four further starting structures for DFT had a new bond between two of the vacancy's anions. Those gave no clearly lower form."]}, "run_times": {"this_property": ["The learned potential PET-OMat, relaxations of a supercell with a vacancy (77 atoms, 1 defect position): 52 s on 16 vCPUs (Intel Xeon).", "r²SCAN relaxation in a fixed cell, 11 runs (2×2×2 k-mesh): from 15 s (77 atoms, 4 steps) to 54 s (77 atoms, 11 steps) on 16 vCPUs, summing to 5.8 min.", "r²SCAN single point, 23 runs (77 atoms, spin-polarised): from 15 s to 41 s (both of those: 2×2×2 k-mesh) on 16 vCPUs, summing to 11 min.", "r²SCAN single point, 2 runs (26 atoms): 11 s (24 k-points) and 17 s (75 k-points) on 4 vCPUs (AMD EPYC).", "Together these used 4.8 vCPU-hours.", "Its runs, timed or not, include those on the perfect crystal, but not any shared ones behind its element's energy."]}}